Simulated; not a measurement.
{"material": "amorphous SiO₂/largely crystalline HfO₂ with an oxide layer of 75% Pr and 25% Gd", "family": "dipole layers between amorphous silica and largely crystalline hafnia", "design": {"dopant": "Pr", "codopant": "Gd", "share": 25}, "added_cations_1e14_per_cm2": {"Gd": 1.81, "Pr": 5.44}, "method": "Learned potentials made this structure. NEP89 quenched the two films, and PET-MAD relaxed them, and then, with every mass set to 25 u, melted the middle of the stack at 5000 K, held it at 3200 K for 4.5 ps, cooled it to 1400 K in 9 ps and then to 100 K, and relaxed it. r²SCAN in VASP at 420 eV (PAW, Γ point, dipole correction) then relaxed it for up to 12 steps, towards 0.12 eV/Å. Atoms tagged 0 stayed where the potentials put them, and those tagged 2 moved as one body. A threshold shift is the vacuum step of a blank, which is the same stack with a layer of HfO₂, less this stack's. The learned potential is poor for open 4f shells, so it melted Y in place of Gd, and only the DFT relaxation tells the two apart. There Gd is trivalent, with its 4f electrons held in the core, so their levels are left out of the gap. The learned potential is poor for open 4f shells, so it melted La in place of Pr, and only the DFT relaxation tells the two apart. There Pr is trivalent, with its 4f electrons held in the core, so their levels are left out of the gap. Our DFT code has no PAW file of Eu, Gd or Yb with 4f in the core, so VASP calculated these cells. The undoped ones are our DFT code's.", "check_against_measurements": "This method missed its check: for six elements, differences between mean shifts were 0.32 V off, where 0.25 was allowed and predicting no change gives 0.44. That supports a large change's direction, and not its size. The other quantities are unchecked. Measured with Gd alone, in other stacks: about −0.35 V from a cap of unknown dose, though +0.11 V without the gate's silicon overlayer (Caraveo-Frescas et al., Applied Physics Letters, 2012). No measured shift was compared for Pr.", "limits": "There is no silicon channel, gate metal or fixed charge, and the layer was put at the interface by hand. The potentials have no explicit long-range electrostatics. PET-MAD's energies favour large dipoles more than r²SCAN's do, so it probably exaggerates differences between layers. The slab's free faces can set its gap. The melt's height is fixed by an assumed volume for each oxide, which the added thickness mostly repeats.", "note": "This is one small glass. Its step scatters from glass to glass by 0.6 to 1.2 V, depending on the layer, so only the mean of many is a prediction. A state's shares are of its weight inside VASP's PAW spheres, and another division would give other shares.", "caution": "Some of these results are doubtful; see the notes after them.", "zero_of_the_shifts": "The blank only adds HfO₂ to HfO₂, which should shift nothing, yet its vacuum step lies 0.26 ± 0.05 V from that of the stack with no layer, for an unknown cause. So the zero of these shifts is unsure by about that much, and those from the blank were mostly more negative than the measured ones.", "threshold_shift_of_all_cells_V": {"mean": -0.551, "standard_error": 0.065, "cells": 128, "mean_from_the_stack_with_no_layer": -0.287}, "r2SCAN": {"vacuum_step_hafnia_less_silica_eV": -0.681, "slab_gap_eV": 4.354, "highest_filled_state_shares": {"O": 0.92, "Si": 0.01, "Hf": 0.06, "Pr": 0.01, "Gd": 0.0}, "lowest_empty_state_shares": {"O": 0.14, "Si": 0.0, "Hf": 0.82, "Pr": 0.03, "Gd": 0.0}, "threshold_shift_V": -1.144, "largest_force_left_eV_per_angstrom": 0.397, "dopants": {"Gd": {"effective_coordination_number": 5.02, "oxygen_bond_angstrom": 2.26, "share_of_its_oxygens_on_Si": 0.4, "share_of_its_oxygens_on_Hf": 0.6}, "Pr": {"effective_coordination_number": 5.69, "oxygen_bond_angstrom": 2.41, "share_of_its_oxygens_on_Si": 0.41, "share_of_its_oxygens_on_Hf": 0.66}}, "Si_O_Si_bridges": 42, "oxygens_on_one_Si": 12, "O_O_bonds": 0}, "structure_from_the_learned_potentials": {"cell_angstrom": [10.5, 10.5, 29.0], "elements": "O Si O O O O O O Si Si O O O Si O O O Si O O Si O O O Si Si O Si Si Si Si O O O O O O Si Si O Si O Si O O O O O Si Si O O O Si O O O Si O O Si O Si O O Si Si O O O O O Hf O O O Hf O O O O O O O O O Hf O Hf O O O O O O O Hf O O O O O Hf O Hf O O O Hf O Hf Hf Hf O O O Hf O Hf Hf O O O Hf Hf O Hf O Hf O O Hf O O O Hf O Hf Hf Hf O Hf O O Pr Pr Gd Pr O Pr Pr O O O Pr O O O O O Gd O O O", "tags": "11000011000111110101000110110001100010001001010111000100100101010110100021211122221122221212212211122111121222221212111121122122212211111212211111111111111111111111", "positions_angstrom": [[9.278, 1.662, 15.661], [0.722, 1.223, 9.158], [7.84, 9.416, 5.527], [8.157, 5.403, 7.316], [1.144, 0.239, 5.774], [3.814, 4.537, 5.514], [6.307, 8.517, 10.123], [5.98, 1.829, 12.511], [5.002, 1.686, 6.049], [2.759, 5.348, 6.477], [5.724, 2.92, 5.303], [3.165, 9.721, 12.046], [4.244, 10.109, 9.65], [5.863, 7.051, 10.882], [6.591, 0.764, 9.639], [4.704, 5.164, 14.783], [7.448, 3.324, 8.825], [8.55, 5.34, 11.074], [1.737, 1.59, 7.896], [5.151, 7.505, 12.208], [8.158, 5.497, 5.689], [0.932, 2.723, 5.576], [3.029, 6.828, 5.895], [9.202, 5.152, 9.611], [9.981, 7.992, 11.596], [9.995, 9.21, 8.579], [9.877, 8.51, 10.062], [8.364, 9.241, 14.048], [6.322, 9.556, 6.093], [4.019, 7.942, 6.511], [8.679, 4.283, 8.367], [5.101, 5.968, 9.907], [10.162, 2.133, 12.847], [1.177, 5.092, 6.376], [6.14, 9.698, 7.711], [0.122, 8.522, 5.531], [3.372, 2.712, 14.935], [4.744, 5.787, 8.373], [5.435, 4.437, 5.758], [9.903, 0.354, 8.629], [3.724, 4.105, 14.108], [5.652, 0.36, 5.433], [0.051, 3.935, 6.154], [7.407, 3.52, 15.334], [9.838, 3.474, 7.548], [8.683, 3.813, 11.694], [8.956, 8.503, 7.567], [1.647, 0.285, 10.117], [3.139, 0.151, 10.748], [6.206, 2.255, 9.008], [4.578, 7.365, 7.948], [5.369, 8.294, 5.679], [9.338, 4.465, 5.2], [4.824, 2.587, 11.666], [8.583, 6.984, 5.289], [2.973, 9.179, 6.42], [0.1, 2.397, 10.126], [1.333, 9.26, 6.378], [5.412, 1.902, 7.594], [0.737, 4.36, 11.82], [9.041, 8.372, 5.945], [7.162, 6.088, 11.15], [1.845, 1.586, 6.276], [9.493, 6.407, 11.874], [5.596, 4.886, 7.32], [10.289, 3.114, 11.567], [5.813, 9.842, 9.273], [3.397, 1.702, 5.866], [9.097, 8.92, 12.566], [3.217, 5.222, 8.06], [0.969, 8.95, 7.934], [6.674, 5.241, 5.059], [6.616, 7.76, 23.514], [7.059, 8.309, 14.257], [0.072, 6.022, 23.888], [10.257, 8.518, 17.778], [1.043, 7.085, 16.815], [6.698, 6.104, 19.759], [2.514, 9.518, 23.935], [5.319, 9.509, 23.884], [2.832, 4.263, 22.111], [0.113, 4.274, 21.924], [4.741, 7.873, 18.229], [3.276, 0.348, 18.549], [2.514, 6.012, 23.929], [8.088, 0.764, 22.124], [6.614, 0.761, 23.511], [7.76, 9.514, 23.941], [5.744, 4.386, 19.842], [0.119, 0.765, 21.928], [9.59, 6.137, 20.179], [0.064, 2.525, 23.878], [2.838, 0.763, 22.12], [9.541, 9.269, 15.142], [5.369, 7.755, 21.926], [8.091, 7.768, 22.13], [8.185, 0.742, 19.839], [1.345, 3.964, 19.113], [6.643, 9.853, 19.705], [5.362, 4.26, 21.918], [2.508, 2.517, 23.93], [8.33, 3.919, 17.947], [5.041, 0.826, 19.513], [4.242, 9.37, 20.322], [8.545, 5.01, 16.166], [0.121, 7.779, 21.935], [0.955, 1.344, 17.549], [8.085, 4.269, 22.118], [3.952, 6.012, 22.401], [7.755, 2.514, 23.93], [9.203, 6.018, 22.414], [1.365, 4.266, 23.508], [10.187, 0.081, 16.606], [5.368, 0.756, 21.923], [1.283, 0.476, 15.115], [5.317, 6.005, 23.88], [5.839, 7.929, 19.864], [7.308, 6.408, 16.373], [10.48, 8.066, 19.73], [2.918, 8.809, 18.767], [5.313, 2.513, 23.877], [9.211, 9.544, 20.342], [1.396, 9.5, 19.91], [1.37, 7.768, 23.518], [1.365, 0.767, 23.512], [4.119, 5.85, 20.277], [3.954, 9.513, 22.406], [7.76, 6.011, 23.939], [9.198, 2.518, 22.404], [1.74, 7.042, 19.031], [0.07, 9.526, 23.899], [3.949, 2.514, 22.4], [3.967, 2.396, 20.288], [8.677, 0.577, 17.971], [9.438, 2.466, 20.189], [0.666, 5.784, 13.298], [4.631, 4.27, 18.266], [6.61, 4.262, 23.506], [2.902, 5.195, 18.722], [9.207, 9.518, 22.418], [2.839, 7.766, 22.123], [9.88, 4.427, 19.22], [4.24, 3.792, 12.57], [10.226, 5.537, 17.386], [1.482, 1.459, 19.774], [3.545, 0.716, 16.25], [7.974, 2.3, 13.577], [5.53, 9.714, 12.927], [7.665, 0.2, 13.809], [1.891, 9.134, 13.92], [5.32, 7.073, 15.684], [5.513, 1.079, 17.507], [9.862, 4.835, 14.512], [4.171, 9.46, 14.747], [0.846, 2.74, 14.966], [0.95, 7.692, 12.213], [6.684, 2.232, 19.627], [2.285, 8.809, 16.847], [1.002, 7.124, 14.837], [2.196, 4.733, 13.993], [7.373, 2.137, 17.044], [3.57, 1.613, 11.298], [5.341, 3.016, 10.156], [2.642, 5.876, 16.914]]}, "structure_after_r2SCAN": {"cell_angstrom": [10.5, 10.5, 29.0], "elements": "O Si O O O O O O Si Si O O O Si O O O Si O O Si O O O Si Si O Si Si Si Si O O O O O O Si Si O Si O Si O O O O O Si Si O O O Si O O O Si O O Si O Si O O Si Si O O O O O Hf O O O Hf O O O O O O O O O Hf O Hf O O O O O O O Hf O O O O O Hf O Hf O O O Hf O Hf Hf Hf O O O Hf O Hf Hf O O O Hf Hf O Hf O Hf O O Hf O O O Hf O Hf Hf Hf O Hf O O Pr Pr Gd Pr O Pr Pr O O O Pr O O O O O Gd O O O", "tags": "11000011000111110101000110110001100010001001010111000100100101010110100021211122221122221212212211122111121222221212111121122122212211111212211111111111111111111111", "positions_angstrom": [[10.153, 1.858, 15.65], [0.733, 1.217, 9.148], [7.84, 9.416, 5.527], [8.157, 5.403, 7.316], [1.144, 0.239, 5.774], [3.814, 4.537, 5.514], [6.216, 8.596, 10.165], [6.011, 1.672, 12.339], [5.002, 1.686, 6.049], [2.759, 5.348, 6.477], [5.724, 2.92, 5.303], [3.449, 9.725, 11.961], [4.252, 10.32, 9.556], [5.883, 7.074, 10.89], [6.683, 0.766, 9.597], [5.124, 5.225, 14.592], [7.448, 3.324, 8.825], [8.662, 5.47, 11.014], [1.737, 1.59, 7.896], [5.246, 7.462, 12.278], [8.158, 5.497, 5.689], [0.932, 2.723, 5.576], [3.029, 6.828, 5.895], [9.27, 5.202, 9.548], [10.176, 8.053, 11.575], [9.995, 9.21, 8.579], [9.946, 8.485, 10.031], [8.684, 9.353, 13.993], [6.322, 9.556, 6.093], [4.019, 7.942, 6.511], [8.679, 4.283, 8.367], [5.14, 5.985, 9.905], [10.091, 2.029, 12.591], [1.177, 5.092, 6.376], [6.14, 9.698, 7.711], [0.122, 8.522, 5.531], [3.729, 2.773, 14.733], [4.744, 5.787, 8.373], [5.435, 4.437, 5.758], [9.903, 0.354, 8.629], [4.074, 4.206, 13.994], [5.652, 0.36, 5.433], [0.051, 3.935, 6.154], [7.863, 3.359, 15.286], [9.838, 3.474, 7.548], [8.763, 3.931, 11.614], [8.956, 8.503, 7.567], [1.66, 0.324, 10.158], [3.184, 0.225, 10.754], [6.232, 2.237, 8.974], [4.578, 7.365, 7.948], [5.369, 8.294, 5.679], [9.338, 4.465, 5.2], [4.858, 2.563, 11.596], [8.583, 6.984, 5.289], [2.973, 9.179, 6.42], [0.086, 2.465, 9.978], [1.333, 9.26, 6.378], [5.412, 1.902, 7.594], [0.891, 4.186, 11.83], [9.041, 8.372, 5.945], [7.293, 6.256, 11.05], [1.845, 1.586, 6.276], [9.67, 6.45, 11.834], [5.596, 4.886, 7.32], [10.297, 3.119, 11.432], [5.798, 9.905, 9.256], [3.397, 1.702, 5.866], [9.293, 9.048, 12.462], [3.217, 5.222, 8.06], [0.969, 8.95, 7.934], [6.674, 5.241, 5.059], [7.531, 7.346, 23.183], [7.404, 8.376, 14.152], [0.988, 5.607, 23.556], [11.008, 7.86, 17.539], [1.773, 6.564, 16.617], [7.627, 5.827, 19.444], [3.429, 9.103, 23.604], [6.234, 9.094, 23.553], [3.748, 3.848, 21.78], [1.028, 3.859, 21.593], [5.515, 7.48, 17.878], [4.063, -0.096, 18.248], [3.43, 5.597, 23.598], [9.004, 0.349, 21.792], [7.53, 0.346, 23.18], [8.676, 9.099, 23.609], [6.788, 4.065, 19.466], [1.035, 0.35, 21.596], [10.48, 5.681, 19.914], [0.98, 2.11, 23.547], [3.754, 0.348, 21.788], [9.904, 9.337, 15.022], [6.285, 7.34, 21.595], [9.006, 7.353, 21.799], [8.977, 0.281, 19.552], [2.199, 3.537, 18.895], [7.44, 9.43, 19.346], [6.277, 3.845, 21.587], [3.424, 2.102, 23.598], [8.737, 3.78, 18.008], [5.824, 0.39, 19.188], [5.043, 8.945, 19.996], [9.089, 4.758, 16.095], [1.036, 7.364, 21.604], [1.863, 0.889, 17.344], [9.0, 3.854, 21.786], [4.868, 5.597, 22.07], [8.671, 2.099, 23.598], [10.118, 5.603, 22.083], [2.28, 3.851, 23.176], [10.874, 0.14, 16.263], [6.283, 0.342, 21.592], [1.838, 0.346, 14.743], [6.233, 5.59, 23.548], [6.62, 7.521, 19.531], [7.975, 6.243, 16.137], [11.321, 7.622, 19.45], [3.703, 8.413, 18.41], [6.229, 2.098, 23.545], [10.061, 9.133, 20.023], [2.204, 9.073, 19.563], [2.286, 7.353, 23.186], [2.281, 0.352, 23.181], [5.064, 5.533, 19.955], [4.87, 9.098, 22.075], [8.676, 5.596, 23.607], [10.114, 2.103, 22.073], [2.602, 6.601, 18.765], [0.986, 9.111, 23.567], [4.864, 2.099, 22.069], [4.728, 1.908, 19.976], [9.412, 0.277, 17.672], [10.272, 2.035, 19.87], [0.916, 5.774, 13.186], [5.546, 3.883, 18.02], [7.526, 3.847, 23.175], [3.751, 4.758, 18.498], [10.122, 9.103, 22.087], [3.755, 7.351, 21.791], [10.706, 3.98, 18.975], [4.594, 3.875, 12.456], [10.93, 4.961, 17.138], [2.341, 1.022, 19.576], [3.978, 0.8, 16.09], [7.952, 2.414, 13.363], [5.873, 9.715, 12.817], [7.93, 0.321, 13.893], [2.527, 8.85, 13.903], [5.961, 7.068, 15.54], [6.142, 0.764, 17.18], [10.228, 4.689, 14.343], [4.65, 9.563, 14.651], [1.294, 2.624, 14.216], [1.148, 7.731, 12.155], [7.475, 1.741, 19.312], [3.078, 8.214, 16.491], [1.346, 6.961, 14.726], [2.541, 4.786, 13.75], [7.982, 1.871, 16.931], [3.48, 1.719, 11.365], [5.3, 2.956, 10.071], [3.315, 5.277, 16.702]]}, "notes_on_the_results": {"known_limit": "Where our DFT code holds a lanthanide's 4f shell in the core, it uses pslibrary's PAW files with an added f projector. That projector was set by agreement with VASP, so a repeat in VASP isn't wholly independent. "}, "run_times": ["melt and quench of 2 cells with the learned potential PET-MAD, 64 runs (164 atoms): 1,934 to 5,823 s each on 4 vCPUs (AMD EPYC, Intel Xeon).", "r²SCAN relaxation in VASP, 128 runs (164 atoms): 898 to 4,539 s each on 16 vCPUs (AMD EPYC, Intel Xeon).", "HSE06 single point in VASP, 4 runs (164 atoms): 1,324 to 2,390 s each on 16 vCPUs (AMD EPYC, Intel Xeon)."]}